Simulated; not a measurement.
{"formula": "Sc5HfAl3", "space_group": "P6_3/mcm", "property": "relaxed structure and formation energy", "method": {"name": "r²SCAN", "program": "dft", "known_error": "On alloys and other crystals with few anions or none in our tests, it missed measured formation enthalpies by 0.05 eV per atom and volumes by 1.5% on average. Its competing phases and elements may have used any of our builds. Put on one zero, their energies agreed within 0.13 meV per atom in nine of ten, but about one magnetic run in fifty ended in another state."}, "notes": ["A learned potential took the relaxation's first steps, and DFT finished it. No distortion of lower symmetry was looked for, except any that an order of spins or orbitals brings, so the crystal may be unstable against one.", "The values with spin–orbit coupling rest on a further run, with no atom moved and the spins started along c. All the others leave it out.", "The hull is built from a list of measured and predicted phases of these elements, in the same method. Most of those were relaxed by a learned potential and then loosely by DFT, which in a few left the potential's cell as it was.", "In our tests the cohesive energies of 22 transition metals missed by 0.4 eV per atom on average, and a compound carries its elements' errors in proportion.", "The states at the Fermi level are averaged over about 0.1 eV.", "A label such as Sc1 counts that element's sites, in the structure's order.", "The formation energy is relative to hcp Sc (ferromagnetic in r²SCAN, unlike the real metal; the moments lower that metal by about 40 meV per Sc atom), hcp Hf and fcc Al.", "Our list of phases has no other structure of this formula, so none was compared."], "caution": "Some of these results are doubtful; see the notes after them.", "structure": {"cell": {"a": 8.438, "c": 6.108}, "sites": [["Sc", "4d", "1/3", "2/3", 0], ["Sc", "6g", 0.3336, 0, 0.25], ["Hf", "2b", 0, 0, 0], ["Al", "6g", 0.6699, 0, 0.25]], "relaxed_in": "r²SCAN", "before_relaxation": {"source": "a calculated one from the Alexandria database", "space_group": "P6_3/mcm", "cell": {"a": 8.45, "c": 6.094}, "sites": [["Sc", "4d", "1/3", "2/3", 0], ["Sc", "6g", 0.3345, 0, 0.25], ["Hf", "2b", 0, 0, 0], ["Al", "6g", 0.6701, 0, 0.25]]}}, "values": {"formation_energy_eV_per_atom": -0.352, "energy_above_hull_meV_per_atom": 19, "cohesive_energy_eV_per_atom": 4.49, "band_gap_eV": 0.0, "states_at_fermi_level_per_eV_per_atom": 0.88, "unenhanced_sommerfeld_coefficient_mJ_per_K2_per_mol_of_atoms": 2.07, "density_g_per_cm3": 4.27, "volume_Å3_per_atom": 20.92, "magnetic_order": "ferrimagnetic", "kind_of_order_is_decided_in_this_method": false, "net_moment_μB_per_formula_unit": 0.94, "formation_energy_with_spin_orbit_eV_per_atom": -0.352, "band_gap_with_spin_orbit_eV": 0.0, "states_at_fermi_level_with_spin_orbit_per_eV_per_atom": 0.89, "dimensions_of_bonding": 3, "is_polar": false, "nearest_neighbours_Å": {"Sc–Al": 2.8, "Hf–Hf": 3.05, "Sc–Sc": 3.05}, "neighbours": {"Sc1": "8 Sc (2 at 3.05 and 6 at 3.20 Å) and 6 Al at 3.21 Å", "Sc2": "5 Al (2 at 2.80, 1 at 2.84 and 2 at 3.05 Å), 4 Sc at 3.20 Å and 2 Hf at 3.20 Å", "Hf": "2 Hf at 3.05 Å, 6 Al at 3.18 Å and 6 Sc at 3.20 Å", "Al": "9 Sc at 2.80 to 3.21 Å and 2 Hf at 3.18 Å"}, "lowest_mixture_of_other_formulas": [{"formula": "Sc2Al", "space_group": "P6_3/mmc", "share_of_atoms": 0.583, "formation_energy_eV_per_atom": -0.376, "structure_is_from": "the Materials Project"}, {"formula": "Sc3Al", "space_group": "P6_3/mmc", "share_of_atoms": 0.222, "formation_energy_eV_per_atom": -0.295, "structure_is_from": "the Materials Project"}, {"formula": "Hf4Al3", "space_group": "P6/mmm", "share_of_atoms": 0.194, "formation_energy_eV_per_atom": -0.446, "structure_is_from": "the Materials Project"}], "energy_above_that_mixture_meV_per_atom": 19}, "notes_on_the_results": {"notes": ["The relaxed crystal is itself among the listed phases, one from Alexandria.", "The magnetic order is undecided, since the lowest states are too close to rank with confidence. DFT often gives a metal weak moments that the real one lacks, so this one's may not be real."]}, "run_times": {"relaxation_and_ground_state": ["The learned potential PET-MAD, first guess at the structure, which DFT may not use (18 atoms): 8 s on 4 vCPUs (AMD EPYC).", "r²SCAN single point, 2 runs (18 atoms): 14 s (150 k-points, light settings) and 22 s (36 k-points, spin-polarised) on 4 vCPUs (AMD EPYC).", "r²SCAN single point, 56 runs (18 atoms, spin-polarised): from 11 s to 1.7 min (both of those: 150 k-points, light settings) on 16 vCPUs (AMD EPYC), summing to 27 min.", "r²SCAN relaxation, 2 runs (18 atoms, spin-polarised): 23 s (150 k-points, 4 steps) and 2.2 min (288 k-points, 5 steps) on 16 vCPUs (AMD EPYC).", "r²SCAN single point with band energies (18 atoms, 288 k-points, bands at 96 k-points, spin-polarised): 44 s on 16 vCPUs (AMD EPYC).", "r²SCAN single point with density of states (18 atoms, 80 k-points, 640-point k-mesh for the density of states, spin-polarised): 24 s on 16 vCPUs (AMD EPYC).", "r²SCAN+SOC single point with density of states (18 atoms, 80 k-points, 640-point k-mesh for the density of states): 73 s on 16 vCPUs (AMD EPYC).", "Together these used 8.6 vCPU-hours."]}}